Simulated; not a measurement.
{"formula": "La6BiAs4", "space_group": "Cmcm", "property": "electric field gradients and quadrupole couplings", "method": {"name": "r²SCAN+rVV10", "program": "dft", "known_error": "In our tests on 74 crystals, none a known magnet or with a U, 83 quadrupole couplings lay typically 10% from the measured ones, but small ones can be far off, and in four salts with nearly degenerate d orbitals Fe's Mössbauer splittings were mostly 1.6 to 3 times too large."}, "notes": ["The gradients are for atoms at rest. Vzz is the tensor's principal value of largest size. A coupling is the size of eQVzz/h, for the isotope's tabulated quadrupole moment Q (Stone, IAEA, INDC(NDS)-0833, 2021, and for Bi arXiv:2503.19488). A site's number counts its element's sites in the structure's order. The gradients are calculated with harder PAW data than usual, which can change the gradients at elements other than Bi by about a tenth.", "Spin–orbit coupling is left out, which can move the gradients at and beside Bi. In our tests it moved some heavy elements' by next to nothing, and Bi's in Bi₂Se₃ by over half.", "The gradients are those of the magnetic state, whose order, uneven filling of the orbitals or slight distortion can give a site a gradient or an asymmetry that the structure's symmetry forbids. Where it makes a site's atoms differ, the largest is given. An NQR line leaves out the hyperfine field of that order, which would split it."], "caution": "Some of these results are doubtful; see the notes after them.", "values": {"sites": {"La1": {"Vzz_1e21_V_per_m2": -1.47, "asymmetry": 0.44, "isotope": "139La", "quadrupole_coupling_size_MHz": 7.3, "highest_NQR_line_MHz": 1.53}, "La2": {"Vzz_1e21_V_per_m2": -9.36, "asymmetry": 0.11, "isotope": "139La", "quadrupole_coupling_size_MHz": 46.6, "highest_NQR_line_MHz": 9.98}, "La3": {"Vzz_1e21_V_per_m2": 11.0, "asymmetry": 0.03, "isotope": "139La", "quadrupole_coupling_size_MHz": 54.7, "highest_NQR_line_MHz": 11.7}, "La4": {"Vzz_1e21_V_per_m2": 2.82, "asymmetry": 0.08, "isotope": "139La", "quadrupole_coupling_size_MHz": 14.1, "highest_NQR_line_MHz": 3.01}, "Bi": {"Vzz_1e21_V_per_m2": -20.3, "asymmetry": 0.82, "Vzz_axis": "along a", "isotope": "209Bi", "quadrupole_coupling_size_MHz": 207, "highest_NQR_line_MHz": 32.5}, "As1": {"Vzz_1e21_V_per_m2": -1.31, "asymmetry": 0.52, "isotope": "75As", "quadrupole_coupling_size_MHz": 9.85, "highest_NQR_line_MHz": 5.14}, "As2": {"Vzz_1e21_V_per_m2": -1.93, "asymmetry": 0.43, "isotope": "75As", "quadrupole_coupling_size_MHz": 14.5, "highest_NQR_line_MHz": 7.46}}}, "structure": {"cell": {"a": 4.4, "b": 14.317, "c": 22.134}, "sites": [["La", "4a", 0, 0, 0], ["La", "4c", 0, 0.1666, 0.25], ["La", "8f", 0, 0.273, 0.5816], ["La", "8f", 0, 0.458, 0.1597], ["Bi", "4c", 0, 0.837, 0.25], ["As", "8f", 0, 0.0914, 0.1254], ["As", "8f", 0, 0.3623, 0.0418]], "relaxed_in": "r²SCAN+rVV10", "starting_structure": "a calculated one from the Alexandria database"}, "ground_state": {"method": "r²SCAN+rVV10", "program": "dft", "energy_above_hull_meV_per_atom": 0, "magnetic_order": "antiferromagnetic"}, "notes_on_the_results": {"notes": ["By Löwdin's projections, Bi's p orbital along the axis of Vzz holds 1.31 electrons, and the two across it 1.30 each on average. These counts move charge from anions to cations, so they compare only between sites with like neighbours, and to about 0.03 electron. In our tests an imbalance of under 0.2 electron followed the gradient poorly.", "At La1, La2, La3, La4, As1 and As2, a coarser mesh of k-points may change the gradient by up to a quarter, or by 0.04 × 10²¹ V/m² where it is small.", "Where the asymmetry is near 1, Vzz's sign and axis say little.", "The remaining notes are on the crystal's structure and ground state.", "Each spin is spread over several atoms or lies between them. The spin density's absolute value adds up to 0.95 μB per formula unit, and the moments within atomic spheres, without their signs, to 0.22. The state that counts as parallel spins has a net moment of 0.92 μB per formula unit. DFT often gives a metal weak moments that the real one lacks, so this one's may not be real."]}, "run_times": {"this_property": ["r²SCAN+rVV10 single point with electric field gradients, 2 runs (44 atoms, spin-polarised, 800 eV cutoff): 16 min (72 k-points) and 17 min (40 k-points) on 32 vCPUs (Intel Xeon).", "r²SCAN+rVV10 single point (44 atoms, 80 k-points, spin-polarised): 9.8 min on 16 vCPUs (Intel Xeon).", "Together these used 20 vCPU-hours."]}}